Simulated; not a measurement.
{"formula": "Ni2B", "space_group": "I4/mcm", "property": "relaxed structure and ground state", "method": {"name": "BEEF-vdW", "program": "VASP 6.6.1", "in_general": "The crystal is relaxed with density functional theory in VASP, a plane-wave PAW code, using BEEF-vdW, a nonlocal van der Waals functional that was trained on molecules, solids and surfaces, with spin. DFT starts from a learned potential's guess (PET-MAD or PET-OMat) where that lies near the starting structure, and from the starting structure too where the guess goes far. A few collinear magnetic orders are tried wherever a moment survives, and the relaxation keeps the starting symmetry unless such an order lowers it. All this is at 0 K, for perfectly ordered crystals, without zero-point energy, spin–orbit coupling or a Hubbard U. VASP gives the energies, forces and stresses, and our own optimiser moves the atoms and the cell, with the stress corrected for the finite cutoff."}, "structure": {"cell": {"a": 4.996, "c": 4.289}, "sites": [["Ni", "8h", 0.1702, 0.6702, 0], ["B", "4a", 0, 0, 0.25]], "relaxed_in": "BEEF-vdW", "starting_structure": "a measured one from the Crystallography Open Database", "before_relaxation": {"space_group": "I4/mcm", "cell": {"a": 4.991, "c": 4.247}, "sites": [["Ni", "8h", 0.1677, 0.6677, 0], ["B", "4a", 0, 0, 0.25]]}}, "values": {"volume_Å3_per_atom": 8.92, "density_g_per_cm3": 7.95, "formation_energy_eV_per_atom": -0.253, "band_gap_eV": 0.0, "magnetic_order": "none"}, "measured": ["Measured at an unlisted temperature: a = 4.991 Å and c = 4.247 Å (Havinga et al., Journal of the Less Common Metals, 1972; COD 1511265). The relaxed volume is 1.2% larger. In the measured cell, the relaxed fractional coordinates put every atom within 0.02 Å of its measured place."], "notes_on_the_results": {"notes": ["Relaxed Ni₂B: space group I4/mcm, 6 atoms in the primitive cell, 8.92 Å³ per atom, 7.95 g/cm³", "Neighbours: Ni has 4 B at 2.14 Å and 11 Ni at 2.41 to 2.74 Å. B has 8 Ni at 2.14 Å and 2 B at 2.14 Å.", "Formation energy: −0.253 eV per atom, from ferromagnetic fcc Ni (space group Fm-3m) and α-rhombohedral B (space group R-3m).", "Magnetism: no moments. No lower state came from starting with parallel spins.", "Band gap (BEEF-vdW): none, so it is a metal. The density of states at the Fermi level, averaged over about 0.1 eV, is 0.64 per eV per atom."]}, "run_times": {"this_calculation": ["VASP, BEEF-vdW single point, 4 runs (6 atoms): from 23 s (8×8×8 k-mesh, light settings) to 55 s (864 k-points) on 16 vCPUs, summing to 2.9 min.", "The learned potential PET-OMat, finite-difference Hessian to precondition DFT's relaxation (6 atoms): 12 s on 4 vCPUs (AMD EPYC).", "VASP, BEEF-vdW relaxation (6 atoms, 7×7×7 k-mesh, 3 steps): 72 s on 16 vCPUs (Intel Xeon).", "VASP, BEEF-vdW single point with band energies (6 atoms, 768 k-points, bands at 216 k-points): 64 s on 16 vCPUs (Intel Xeon).", "Together these used 83 vCPU-minutes."]}}